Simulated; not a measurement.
{"kind": "a ferroelectric domain wall in a random alloy", "material": "Al₀.₇₅₀Y₀.₂₅₀N", "phase": "wurtzite (P6₃mc), whose non-polar parent has flat hexagonal layers. That phase is assumed, and needn't be the stable one, nor switch in practice", "condition": "on its own relaxed lattice", "wall": "180° wall on (10-10), the zigzag inversion boundary IDB*", "method": "Plane-wave PAW DFT at 0 K, with no applied field and no zero-point energy, in the DFT code, whose builds are named with the runs below. The main method is r²SCAN+rVV10, on whose forces the structures were relaxed. The periodic cell has 216 sites and two walls, and is 26 Å long. It holds one random arrangement (number 2), with the guests spread evenly over the planes, and its lattice is the single domain's, relaxed in the host's shape. The wall's energy is the mean of four walls, from two cells in which the domains have changed places, so that the alloy's local preference for either domain cancels. One wall was then put at four places, 2.8 Å apart, which climbing elastic bands join, with the wall held flat, so that all the rows of atoms in one plane reverse together. A wall that moves row by row meets lower barriers. The learned potential PET-MAD proposed starts and steps. It relaxed 6 shaken copies of each single domain, 11 of each place of the wall and several starting paths for each band, and DFT tried the lowest. A copy of a single domain in which a row had reversed wasn't counted, though in a rich alloy one can be lower. The values in r²SCAN, PBEsol, LDA and HSE06 are single points on the main method's structures, stretched as each one's lattice of the pure host is, which tend to agree better than separate relaxations would. In a rich alloy the pure host's stretch leaves the other methods under stress. The DFT code's energies are on a shifted 2×2×1 k-mesh, at a cutoff of 540 eV (510 in HSE06). Its search for lower electronic states was on for each of those points, which were closed shells, without spin.", "numerical_checks": "One arrangement in a small cell is only a sample. Along one series of AlScN the wall's energy strayed from a smooth trend by up to about 20%. Barriers hold only for the cell that is named, since in AlN eight lone defects' effects on one changed by 100% of their mean size, on average, in a cell of twice the area.", "series": ["The 180° wall on (10-10), the zigzag inversion boundary IDB*, in AlN alloyed with Y, in arrangement 2, changing the share of its Al that is replaced", "The 180° wall on (10-10), the zigzag inversion boundary IDB*, in AlN with about 25% of its Al replaced, in arrangement 2, changing the guests"], "lab_check": "No measured barrier or binding energy was found, nor any directly measured wall energy, so those are unchecked. The main method met five of six marks on walls' structure and gap, which were set beforehand. At GaN's (10-10) wall one domain's Ga layers lie 7.5 pm along c from the other's N layers, against a measured 8 ± 1 (7% less), and the wall expands by 4.7 pm, against 0 ± 4, which is the miss (1.7% of the planes' spacing; Labat et al., doi:10.1021/acsnano.5b03857). That plane is lower than (11-20), as is seen. The gap there is unchanged within 0.4%, where luminescence suggests a fall of 0.55% (arXiv:1607.04036). That met its mark only barely, so small changes of a gap shouldn't be trusted. In GaN with 31% Sc, the steps between facing columns are 2% larger for the metals, and 15% smaller for N, than those imaged in a film that its authors modelled at that share (arXiv:2312.08645).", "wall_energy_mJ_per_m2": {"r²SCAN+rVV10": 108, "r²SCAN": 100, "PBEsol": 104, "LDA": 112, "HSE06": 95}, "mean_barrier_of_the_three_steps_in_both_directions_mJ_per_m2": {"r²SCAN+rVV10": 325, "r²SCAN": 325, "PBEsol": 291, "LDA": 305, "HSE06": 321}, "agreement": "The methods agree on the sign of the wall's energy, and span 15% of the largest value. The methods agree on the sign of the mean barrier to one step of the wall, and span 10% of the largest value.", "frame": "The wall lies in the xy plane, with the domain A above it and B below, and a step moves it upwards, so that B grows. From the non-polar parent, A's cations are shifted against its anions towards +x, and B's towards −x, and at a 90° wall both towards +z as well. A row is a line of atoms along x.", "steps": [{"band": 1, "cations_in_the_rows_that_reverse": {"Y": 3, "Al": 9}, "barrier_upwards_and_downwards_eV": {"r²SCAN+rVV10": [1.796, 2.273], "r²SCAN": [1.812, 2.285], "PBEsol": [1.621, 2.036], "LDA": [1.66, 2.088], "HSE06": [1.806, 2.277]}}, {"band": 2, "cations_in_the_rows_that_reverse": {"Al": 9, "Y": 3}, "barrier_upwards_and_downwards_eV": {"r²SCAN+rVV10": [1.476, 1.428], "r²SCAN": [1.477, 1.432], "PBEsol": [1.343, 1.309], "LDA": [1.387, 1.351], "HSE06": [1.462, 1.418]}}, {"band": 3, "cations_in_the_rows_that_reverse": {"Y": 3, "Al": 9}, "barrier_upwards_and_downwards_eV": {"r²SCAN+rVV10": [2.294, 3.018], "r²SCAN": [2.285, 3.004], "PBEsol": [2.061, 2.682], "LDA": [2.138, 2.793], "HSE06": [2.231, 2.922]}}], "in_r²SCAN+rVV10": {"lattice_Å": {"a": 3.289, "c": 5.114}, "shift_between_the_domains_as_a_share_of_the_pure_host's": 0.953, "wall's_area_in_the_cell_Å2": 100.9, "pure_host's_wall_energy_mJ_per_m2": 257, "bonds_and_charges": {"about": "An ion's neighbours are the counter-ions within 1.27 times the mean of its three shortest bonds.", "in_a_single_domain": {"Al": {"ions_by_number_of_neighbours": {"4": 81}, "shortest_mean_longest_bond_Å": [1.821, 1.922, 2.097], "least_and_most_Bader_charge": [2.47, 2.5]}, "N": {"least_and_most_Bader_charge": [-2.5, -2.19]}, "Y": {"ions_by_number_of_neighbours": {"4": 20, "5": 7}, "shortest_mean_longest_bond_Å": [2.119, 2.249, 2.776], "least_and_most_Bader_charge": [1.92, 2.02]}}, "within_2.9_Å_of_the_walls": {"Al": {"ions_by_number_of_neighbours": {"4": 36}, "shortest_mean_longest_bond_Å": [1.805, 1.919, 2.09], "least_and_most_Bader_charge": [2.47, 2.5]}, "N": {"least_and_most_Bader_charge": [-2.49, -2.19]}, "Y": {"ions_by_number_of_neighbours": {"4": 9, "5": 3}, "shortest_mean_longest_bond_Å": [2.103, 2.245, 2.821], "least_and_most_Bader_charge": [1.93, 2.04]}}}}, "gap_on_the_k-mesh,_which_misses_Γ,_in_a_single_domain_and_with_the_walls_eV": {"r²SCAN+rVV10": [3.57, 3.54], "HSE06": [4.39, 4.35]}, "structure_in_r²SCAN+rVV10": {"about": "The atoms within 2.9 Å of the plane where the domains were joined, in Å.", "cell": [[10.228, 0.0, 0.0], [0.0, 9.866, 0.0], [0.084, 1.619, 25.678]], "atoms": ["Y -0.143 6.404 -2.023", "N 2.692 6.599 -1.932", "Al -0.259 0.057 -2.093", "N 2.772 0.071 -1.954", "Al -0.326 3.315 -1.847", "N 2.911 3.289 -1.705", "Al 4.727 6.612 -1.949", "N 7.872 6.356 -2.163", "Al 4.741 -0.045 -1.784", "N 8.145 0.061 -2.254", "Al 4.787 3.332 -1.866", "N 8.079 3.517 -1.684", "Al 2.140 8.306 -1.118", "N 0.118 8.380 -1.089", "Al 2.165 1.718 -1.004", "N 0.178 1.655 -1.099", "Al 2.313 4.862 -0.896", "N 0.441 4.665 -0.828", "Y 7.504 8.203 -1.112", "N 5.195 8.155 -0.892", "Y 7.613 1.635 -0.865", "N 5.323 1.668 -0.972", "Al 7.300 5.010 -1.000", "N 5.357 4.995 -1.147", "Al 0.208 8.323 0.813", "N 2.073 8.340 0.700", "Al 0.238 1.768 0.898", "N 2.091 1.940 0.856", "Al 0.374 4.863 1.027", "N 2.444 4.859 0.981", "Al 5.541 8.263 0.990", "N 7.496 8.239 1.146", "Al 5.490 1.698 1.008", "N 7.396 1.730 1.366", "Y 5.258 5.033 1.055", "N 7.553 5.063 0.931", "Y 2.849 10.015 1.762", "N -0.312 9.959 1.636", "Al 2.835 3.290 1.909", "N -0.288 3.327 1.973", "Y 2.672 6.743 2.005", "N -0.145 6.571 1.892", "Al 8.015 9.875 1.970", "N 5.002 9.903 1.587", "Al 8.010 3.453 1.944", "N 4.704 3.098 1.976", "Al 8.069 6.609 1.968", "N 4.906 6.957 2.173"]}, "run_times": ["r²SCAN+rVV10 relaxation of the unit cell, with starts or steps proposed by the learned potential PET-MAD, and its Berry phases (4 atoms): 26 s on 8 vCPUs (AMD EPYC).", "r²SCAN+rVV10 relaxations and elastic bands of a clean wall in the DFT code, with starts or steps proposed by the learned potential PET-MAD (36 atoms): 259 s on 8 vCPUs (AMD EPYC).", "r²SCAN+rVV10 single points, with a search for lower electronic states (36 atoms): 39 s on 8 vCPUs (AMD EPYC).", "r²SCAN+rVV10 relaxations of the alloy's two single domains, in the DFT code, with starts or steps proposed by the learned potential PET-MAD (216 atoms): 318 s on 16 vCPUs (AMD EPYC).", "r²SCAN+rVV10 relaxations of the alloy with the wall at one place, in the DFT code, with starts or steps proposed by the learned potential PET-MAD, 5 runs (216 atoms): 179 to 308 s each on 16 vCPUs (AMD EPYC, Intel Xeon).", "r²SCAN+rVV10 elastic bands of one step of the wall, in the DFT code, with starts or steps proposed by the learned potential PET-MAD, 3 runs (216 atoms): 1,154 to 1,862 s each on 16 vCPUs (AMD EPYC).", "r²SCAN+rVV10 single points, with a search for lower electronic states (216 atoms): 1,030 s on 16 vCPUs (AMD EPYC).", "r²SCAN relaxation of the unit cell, with starts or steps proposed by the learned potential PET-MAD, and its Berry phases (4 atoms): 22 s on 8 vCPUs (AMD EPYC).", "r²SCAN single points, with a search for lower electronic states (216 atoms): 1,007 s on 16 vCPUs (AMD EPYC).", "PBEsol relaxation of the unit cell, with starts or steps proposed by the learned potential PET-MAD, and its Berry phases (4 atoms): 20 s on 8 vCPUs (AMD EPYC).", "PBEsol single points, with a search for lower electronic states (216 atoms): 215 s on 16 vCPUs (AMD EPYC).", "LDA relaxation of the unit cell, with starts or steps proposed by the learned potential PET-MAD, and its Berry phases (4 atoms): 17 s on 8 vCPUs (AMD EPYC).", "LDA single points, with a search for lower electronic states (216 atoms): 211 s on 16 vCPUs (AMD EPYC).", "HSE06 relaxation of the unit cell, with starts or steps proposed by the learned potential PET-MAD (4 atoms): 19 s on 8 vCPUs (AMD EPYC).", "HSE06 single points, with a search for lower electronic states (216 atoms): 173 s on one H200."]}